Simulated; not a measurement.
{"formula": "GeV3O9", "space_group": "Cc", "property": "surface energy and band edges", "of": {"face": "(2 0 1)", "terminations": ["half a plane of O, with 2 O at 0.20 Å, V at 0.93 Å, O (out of 3 O) at 1.23 Å, V at 1.55 Å, 2 O at 1.82 Å, 2 O at 2.03 Å, V at 2.31 Å, GeO at 2.49 Å, V at 2.76 Å and 3 O at 3.01 Å beneath it as cut", "O, with 2 O (out of 3 O) at 0.18 Å, GeO at 0.68 Å, V at 0.86 Å, half a plane of O at 1.37 Å and V at 1.61 Å beneath it as cut"]}, "method": {"name": "r²SCAN+U (U = 1 eV on V) on a slab", "program": "dft"}, "notes": ["The cut isn't flat, but goes round some atoms.", "The cut breaks 6.8 Ge–O (1.86 to 1.91 Å) and 1.0 V–O (1.81 Å) bonds per nm², for the two new faces together.", "The slab's two sides differ, so its energy and stress are their means, and any pair of numbers is in the order of the terminations.", "With a U, the d or f electrons at a face may have several states, and no other was sought.", "The slab is bare and stoichiometric. A learned potential (PET-OMat) chose its cut.", "The remaining notes are on the crystal's structure and ground state.", "r²SCAN+U can choose the wrong magnetic order, or give one to a crystal that really has none.", "A U can give moments to a compound with one d electron that really has none, as it does the metal SrVO₃, and VO₂, whose ions really pair."], "caution": "Some of these results are doubtful; see the notes after them.", "structure": {"cell": {"a": 13.851, "b": 6.866, "c": 9.884, "beta": 126.35}, "sites": [["Ge", "4a", 0, 0.2456, 0], ["V", "4a", 0.1199, 0.4023, 0.8116], ["V", "4a", 0.2525, 0.0196, 0.7529], ["V", "4a", 0.3738, 0.3994, 0.6811], ["O", "4a", 0.0108, 0.3586, 0.8379], ["O", "4a", 0.0848, 0.4554, 0.1475], ["O", "4a", 0.144, 0.1157, 0.0877], ["O", "4a", 0.188, 0.1707, 0.8139], ["O", "4a", 0.2508, 0.499, 0.504], ["O", "4a", 0.3257, 0.1645, 0.6955], ["O", "4a", 0.3542, 0.1287, 0.4131], ["O", "4a", 0.4156, 0.4678, 0.3511], ["O", "4a", 0.4866, 0.3719, 0.661]], "relaxed_in": "r²SCAN+U (U = 1 eV on V)", "starting_structure": "a calculated one from the Alexandria database", "slab": {"atoms": 130, "thickness_A": 18.3, "surface_cell": {"a": 6.87, "b": 15.45, "gamma": 77.2}}}, "values": {"mean_surface_energy_J_per_m2": null, "ionisation_energy_eV": null, "electron_affinity_eV": null}, "ground_state": {"method": "r²SCAN+U", "program": "dft", "energy_above_hull_meV_per_atom": 56, "magnetic_order": "ferromagnetic", "kind_of_order_is_decided_in_this_method": false}, "notes_on_the_results": {"notes": ["Those differ slightly, which adds to the error of any difference between the runs, and can by itself fail a check.", "As cut, the slab has an electric field inside, from a polar cut or from charge that passes between its sides, and it wasn't relaxed. Another termination of this face needn't have one. Such a field tilts a slab's levels, and makes its energy depend on its thickness. Its electrons may also have filled other orbitals than the crystal's, which can itself give a field. So its figures are unreliable, and none is given as a value.", "The remaining notes are on the crystal's structure and ground state.", "The magnetic order is undecided, since the lowest states are too close to rank with confidence."], "on_the_method": {"known_error": "None applies, since it gives no value."}}, "run_times": {"this_property": ["The learned potential PET-OMat, first guess at the structure, which DFT may not use (26 atoms): 11 s on 4 vCPUs (Intel Xeon).", "The learned potential PET-OMat, screening and relaxations of candidate slabs, 6 runs: from 1.8 min (at most 96 atoms, 1 face) to 6.8 min (at most 96 atoms, 11 faces) on 16 vCPUs, summing to 21 min.", "r²SCAN+U single point, 2 runs (130 atoms, spin-polarised, cell with vacuum): 23 min (15 k-points) and 1.8 h (32 k-points) on 32 vCPUs.", "r²SCAN+U single point, 15 runs (spin-polarised): from 43 s (26 atoms, 96 k-points) to 13 min (130 atoms, 12 k-points, cell with vacuum) on 16 vCPUs (AMD EPYC), summing to 59 min.", "r²SCAN+U single point, 3 runs (130 atoms, spin-polarised, cell with vacuum): from 8.4 min (35 k-points) to 57 min (40 k-points) on 32 vCPUs (AMD EPYC), summing to 80 min.", "r²SCAN+U relaxation in a fixed cell, 6 runs (spin-polarised): from 1.9 min (26 atoms, 108 k-points, 8 steps) to 43 min (130 atoms, 8 k-points, cell with vacuum, 21 steps) on 16 vCPUs (AMD EPYC), summing to 84 min.", "r²SCAN+U relaxation in a fixed cell (130 atoms, 15 k-points, spin-polarised, cell with vacuum, 5 steps): 11 min on 32 vCPUs (AMD EPYC).", "r²SCAN+U single point with band energies, 3 runs (spin-polarised): from 13 s (26 atoms, 3×3×3 k-mesh, bands at 1 k-point) to 10 min (130 atoms, 15 k-points, bands at 17 k-points, cell with vacuum) on 16 vCPUs (AMD EPYC), summing to 11 min.", "HSE06 single point with band energies (26 atoms, 3×3×3 k-mesh, bands at 3 k-points, spin-polarised): 92 s on 16 vCPUs (AMD EPYC).", "Together these used 167 vCPU-hours.", "These runs were for 5 cuts of its faces together."]}}